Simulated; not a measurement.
{"formula": "La2Ru2In", "space_group": "C2/c", "property": "orbital make-up of the electronic states", "method": {"name": "r²SCAN, with Löwdin's projections of the states", "program": "our DFT code", "known_error": "In our tests on 61 crystals, our DFT code and VASP agreed within 0.05 eV on a centre and 1 point on a share nine times in ten, but another choice of orbitals often changes a share by 10 to 60% of itself, and typically moves a centre by 0.1 eV, or by 0.3 for an early metal's d and 0.7 for a metal's p."}, "notes": ["Our DFT code projects the states on free atoms' orbitals, made orthogonal by Löwdin's method, and our own script averages over energy, so counts and shares are approximate.", "A shell's centre is the mean energy of the middle 80% of its filled states, over all its element's atoms, and its marks are the means around their 10% and 90% points. Its count includes its share of the bonds, so a formally empty shell has one too.", "Energies are from the Fermi level, and states are counted down to −12 eV, or −17 for La 5d, In 5s and In 5p. A shell may have gaps between its marks, so its centre is a mean and needn't be a level. Weight in a distant band can pull a mark far out, and the centre too.", "Densities of states are of both spins, and are converged to about 5%, except beside narrow peaks and in dips. Those at the Fermi level are averaged over about 0.1 eV, so beside a steep edge they take in its tail.", "The rest of the states lies in shells that aren't named, such as most elements' outer s, or in no orbital, as between the atoms. Most metals' empty p shells aren't projected on, so their neighbours' counts and shares take in part of that weight.", "The d shell of La is wide enough to take in part of the neighbours' states, so its weight in the filled states and at the Fermi level can be too high.", "The f shell of La is empty in the free atom, so its count is mixed in from other states, and its weight in the filled states and at the Fermi level depends much on the projection.", "These states are calculated without spin–orbit coupling, which would split In 5p."], "values": {"filled_shells": {"La 5d": {"electrons_per_atom": 2.1, "centre_eV": -2.05, "lower_mark_eV": -4.4, "upper_mark_eV": -0.5}, "La 4f": {"electrons_per_atom": 0.3, "centre_eV": -1.47, "lower_mark_eV": -2.7, "upper_mark_eV": -0.5}, "Ru 4d": {"electrons_per_atom": 7.4, "centre_eV": -1.85, "lower_mark_eV": -3.0, "upper_mark_eV": -0.6}, "In 5s": {"electrons_per_atom": 1.2, "centre_eV": -5.89, "lower_mark_eV": -6.4, "upper_mark_eV": -3.0}, "In 5p": {"electrons_per_atom": 2.0, "centre_eV": -2.2, "lower_mark_eV": -5.3, "upper_mark_eV": -0.6}}, "states_at_the_fermi_level_per_eV_per_atom": 0.42, "mean_states_per_eV_per_atom_in_ranges_from_the_fermi_level": {"−1.5 to 0 eV": 1.09, "−0.3 to 0 eV": 0.56, "0 to 0.3 eV": 0.47, "0 to 1.5 eV": 0.68}, "shares_at_the_fermi_level_percent": {"Ru 4d": 41, "La 5d": 26, "In 5p": 13, "La 4f": 3, "In 5s": 2, "the rest": 14}, "states_at_the_fermi_level_per_eV_per_atom_of_its_element": {"La 5d": 0.28, "La 4f": 0.035, "Ru 4d": 0.43, "In 5s": 0.039, "In 5p": 0.28}}, "structure": {"cell": {"a": 10.46, "b": 6.029, "c": 8.219, "beta": 112.91}, "sites": [["La", "8f", 0.1517, 0.1387, 0.1666], ["Ru", "8f", 0.1479, 0.3346, 0.5362], ["In", "4e", 0, 0.6085, 0.25]], "relaxed_in": "r²SCAN", "starting_structure": "a calculated one from the Open Quantum Materials Database"}, "ground_state": {"method": "r²SCAN", "program": "our DFT code", "energy_above_hull_meV_per_atom": 28, "magnetic_order": "none"}, "notes_on_the_results": {"notes": ["Within 1.5 eV of the Fermi level the density of states, per eV and atom and averaged over about 0.1 eV, is highest (1.83) at the lower end of that range. Within 1.5 eV of the Fermi level it is lowest (0.42) at +0.45 eV."]}, "run_times": {"this_property": ["Our DFT code, r²SCAN single point with density of states (10 atoms, 320 k-points, 1,764-point k-mesh for the density of states): 58 s on 16 vCPUs (AMD EPYC)."]}}